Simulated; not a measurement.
{"formula": "La2AgZn6", "space_group": "Fm-3m", "property": "electric field gradients and quadrupole couplings", "method": {"name": "r²SCAN", "program": "dft", "known_error": "In our tests on 74 crystals, 83 quadrupole couplings of various elements lay typically 10% from the measured ones, and within 25% four times in five, though small ones can be far off."}, "notes": ["The gradients are for atoms at rest. Vzz is the tensor's principal value of largest size. A coupling is the size of eQVzz/h, for the isotope's tabulated quadrupole moment Q (Stone, IAEA, INDC(NDS)-0833, 2021)."], "values": {"sites": {"La": {"Vzz_1e21_V_per_m2": 0.0}, "Ag": {"Vzz_1e21_V_per_m2": 0.0}, "Zn": {"Vzz_1e21_V_per_m2": -0.79, "asymmetry": 0.0, "Vzz_axis": "along ⟨100⟩ (towards a neighbouring Ag)", "isotope": "67Zn", "quadrupole_coupling_size_MHz": 2.35, "highest_NQR_line_MHz": 0.704}}}, "structure": {"cell": {"a": 9.037}, "sites": [["La", "8c", 0.25, 0.25, 0.25], ["Ag", "4a", 0, 0, 0], ["Zn", "24e", 0.2907, 0, 0]], "relaxed_in": "r²SCAN", "starting_structure": "a calculated one from the Alexandria database"}, "ground_state": {"method": "r²SCAN", "program": "dft", "energy_above_hull_meV_per_atom": 94, "magnetic_order": "none"}, "notes_on_the_results": {"notes": ["Among the atoms of Zn, Vzz lies along 3 different directions."]}, "run_times": {"this_property": ["r²SCAN single point with electric field gradients, 2 runs (9 atoms): 26 s (1,024 k-points) and 36 s (13×13×13 k-mesh) on 4 vCPUs (Intel Xeon)."]}}